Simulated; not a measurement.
{"formula": "Ti5MoC6", "space_group": "C2/m", "property": "surface energy and work function", "of": {"face": "(1 3 1)", "termination": "Ti5MoC6, with Ti5MoC6 at 2.16 Å beneath it as cut"}, "method": {"name": "r²SCAN on a slab", "program": "dft", "known_error": "In our r²SCAN tests, work functions were 0.2 eV too low on average and up to 0.7 (37 faces of 16 crystals), and five elements' mean surface energies within 21% of measurement; compounds' are untested."}, "notes": ["The surface stress is rough: in our test on one face of a metal, it went from 0.8 to 1.9 N/m with the mesh and the thickness.", "The cut breaks 28.5 Ti–Ti (3.04 to 3.09 Å), 17.8 Ti–C (2.15 to 2.17 Å), 14.3 Ti–Mo (3.06 Å) and 3.6 Mo–C (2.16 Å) bonds per nm², for the two new faces together.", "The slab is bare and stoichiometric. A learned potential (PET-OMat) chose its cut and starting positions, from which r²SCAN relaxed it. A reconstruction may have been missed, and no other thickness was tried."], "structure": {"cell": {"a": 5.296, "b": 9.176, "c": 5.296, "beta": 109.46}, "sites": [["Ti", "2a", 0, 0, 0], ["Ti", "4g", 0, 0.3319, 0], ["Ti", "4h", 0, 0.1666, 0.5], ["Mo", "2d", 0, 0.5, 0.5], ["C", "4i", 0.2497, 0, 0.7502], ["C", "8j", 0.2498, 0.167, 0.2507]], "relaxed_in": "r²SCAN", "starting_structure": "a calculated one from the Alexandria database", "slab": {"atoms": 60, "thickness_A": 10.8, "surface_cell": {"a": 6.84, "b": 8.65, "gamma": 108.4}}}, "values": {"surface_energy_J_per_m2": 1.58, "work_function_eV": 4.03, "tensile_surface_stress_averaged_over_directions_N_per_m": 3.3, "outer_atoms_move_out_from_slab_middle_A": {"Ti": -0.09, "C": 0.02, "Mo": -0.18}}, "ground_state": {"method": "r²SCAN", "program": "dft", "energy_above_hull_meV_per_atom": 18, "magnetic_order": "none"}, "run_times": {"this_property": ["The learned potential PET-OMat, first guess at the structure, which DFT may not use (12 atoms): 11 s on 4 vCPUs (AMD EPYC).", "The learned potential PET-OMat, screening and relaxations of candidate slabs, 3 runs (at most 112 atoms): from 30 s (1 face) to 4.5 min (17 faces) on 16 vCPUs (AMD EPYC), summing to 5.5 min.", "r²SCAN relaxation in a fixed cell, 3 runs (cell with vacuum): from 29 s (36 atoms, 49 k-points, 4 steps) to 56 s (60 atoms, 30 k-points, 4 steps) on 16 vCPUs (AMD EPYC), summing to 2.1 min.", "r²SCAN single point, 6 runs: from 19 s (12 atoms, 1,620 k-points) to 68 s (60 atoms, 56 k-points, cell with vacuum) on 16 vCPUs (AMD EPYC), summing to 4.1 min.", "Together these used 3.1 vCPU-hours.", "These runs were for 3 cuts of its faces together."]}}